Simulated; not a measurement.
{"formula": "Sr2Au5Al3", "space_group": "Ibam", "property": "Mössbauer parameters", "of": {"nucleus": "197Au"}, "method": {"name": "r²SCAN", "program": "dft", "known_error": "Those of linear gold(I) were 11 to 38% too small, and those of square-planar gold(III) up to 1.9 mm/s off, most of all where the measured one is near zero."}, "notes": ["Spin–orbit coupling is left out, which can move the gradients at and beside Au. In our tests it moved some heavy elements' by next to nothing, and Bi's in Bi₂Se₃ by over half.", "Where the asymmetry is near 1, the signs and Vzz's axis say little.", "The line was fitted to shifts from −1.47 to +2.45 mm/s, so one outside that range may be further off."], "caution": "Some of these results are doubtful; see the notes after them.", "structure": {"cell": {"a": 10.651, "b": 12.663, "c": 6.397}, "sites": [["Sr", "8j", 0.2352, 0.1341, 0], ["Au", "4a", 0, 0, 0.25], ["Au", "8g", 0, 0.2667, 0.25], ["Au", "8j", 0.1597, 0.4004, 0], ["Al", "4b", 0.5, 0, 0.25], ["Al", "8j", 0.1054, 0.8666, 0]], "relaxed_in": "r²SCAN", "starting_structure": "a calculated one from the Alexandria database"}, "values": {"sites": {"Au1": {"isomer_shift_mm_per_s": null, "quadrupole_splitting_mm_per_s": 2.05, "Vzz_1e21_V_per_m2": 19.2, "asymmetry": 0.14, "Vzz_axis": "along a"}, "Au2": {"isomer_shift_mm_per_s": null, "quadrupole_splitting_mm_per_s": 0.93, "Vzz_1e21_V_per_m2": 8.13, "asymmetry": 0.71, "Vzz_axis": "along a"}, "Au3": {"isomer_shift_mm_per_s": null, "quadrupole_splitting_mm_per_s": -1.94, "Vzz_1e21_V_per_m2": -16.2, "asymmetry": 0.9, "Vzz_axis": "towards a neighbouring Al"}}}, "ground_state": {"method": "r²SCAN", "program": "dft", "energy_above_hull_meV_per_atom": 48, "magnetic_order": "none"}, "notes_on_the_results": {"notes": ["The parameters are for atoms at rest. Velocities are for the γ ray of 77.3 keV. The splitting has the sign of eQVzz, for the ground level's tabulated quadrupole moment Q of +547 mb (Stone, IAEA, INDC(NDS)-0833, 2021). A site's number counts its element's sites in the structure's order.", "At Au1 the isomer shift comes out as +5.56 mm/s.", "At Au2 the isomer shift comes out as +4.05 mm/s.", "At Au2, a coarser mesh of k-points changes the quadrupole splitting by 0.09 mm/s.", "At Au3 the isomer shift comes out as +5.13 mm/s.", "By Löwdin's projections in the DFT code, Au1's d orbitals hold 9.62 electrons, and dxy + dx²−y² − (dxz + dyz)/2 − dz² is −0.03, with z along the axis of Vzz; Au2's d orbitals hold 9.66 electrons, and dxy + dx²−y² − (dxz + dyz)/2 − dz² is −0.02, with z along the axis of Vzz; Au3's d orbitals hold 9.63 electrons, and dxy + dx²−y² − (dxz + dyz)/2 − dz² is +0.06, with z along the axis of Vzz. These counts move charge from anions to cations, so they compare only between sites with like neighbours, and to about 0.03 electron. A positive imbalance makes Vzz more positive, but uneven p orbitals, which aren't counted, often outweigh it.", "The isomer shift is against a source in Pt, from the density at the nucleus by a straight line that is fitted to the measured shifts of 12 sites. It misses those by nearly a fifth of their range, so the shift isn't given as a value."]}, "run_times": {"this_property": ["r²SCAN single point with electric field gradients (20 atoms, 500 k-points): 3.3 min on 4 vCPUs (Intel Xeon).", "r²SCAN single point with electric field gradients on a coarser k-mesh as a check (20 atoms, 256 k-points): 2.9 min on 4 vCPUs (Intel Xeon).", "r²SCAN single point (20 atoms, 256 k-points): 15 s on 16 vCPUs (AMD EPYC).", "Together these used 29 vCPU-minutes."]}}